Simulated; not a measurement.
{"formula": "Sc5MnCo6", "space_group": "Immm", "property": "electric field gradients and quadrupole couplings", "method": {"name": "r²SCAN", "program": "dft", "known_error": "In our tests on 74 crystals, none a known magnet or with a U, 83 quadrupole couplings lay typically 10% from the measured ones, but small ones can be far off, and in four salts with nearly degenerate d orbitals Fe's Mössbauer splittings were mostly 1.6 to 3 times too large."}, "notes": ["The gradients are for atoms at rest. Vzz is the tensor's principal value of largest size. A coupling is the size of eQVzz/h, for the isotope's tabulated quadrupole moment Q (Stone, IAEA, INDC(NDS)-0833, 2021). A site's number counts its element's sites in the structure's order.", "The gradients are those of the magnetic state, whose order, uneven filling of the orbitals or slight distortion can give a site a gradient or an asymmetry that the structure's symmetry forbids. Where it makes a site's atoms differ, the largest is given. An NQR line leaves out the hyperfine field of that order, which would split it.", "The remaining notes are on the crystal's structure and ground state.", "r²SCAN puts the magnetic metals Cr, Fe and Co too low in energy beside many of their compounds, so one that has been made can seem unstable, most of all where that element is among its competing phases.", "r²SCAN can give a metal moments that are too large, or that the real one lacks, and can choose the wrong order."], "caution": "Some of these results are doubtful; see the notes after them.", "values": {"sites": {"Sc1": {"Vzz_1e21_V_per_m2": -1.34, "asymmetry": 0.61, "Vzz_axis": "along b", "isotope": "45Sc", "quadrupole_coupling_size_MHz": 7.15, "highest_NQR_line_MHz": 1.47}, "Sc2": {"Vzz_1e21_V_per_m2": 0.67, "asymmetry": 0.29, "Vzz_axis": "along b", "isotope": "45Sc", "quadrupole_coupling_size_MHz": 3.59, "highest_NQR_line_MHz": 0.763}, "Sc3": {"Vzz_1e21_V_per_m2": 0.11, "asymmetry": 0.33, "Vzz_axis": "along c", "isotope": "45Sc", "quadrupole_coupling_size_MHz": 0.595, "highest_NQR_line_MHz": 0.126}, "Mn": {"Vzz_1e21_V_per_m2": -0.45, "asymmetry": 0.82, "isotope": "55Mn", "quadrupole_coupling_size_MHz": 3.63, "highest_NQR_line_MHz": 0.988}, "Co1": {"Vzz_1e21_V_per_m2": -2.11, "asymmetry": 0.84, "isotope": "59Co", "quadrupole_coupling_size_MHz": 21.4, "highest_NQR_line_MHz": 4.24}, "Co2": {"Vzz_1e21_V_per_m2": -2.33, "asymmetry": 0.11, "isotope": "59Co", "quadrupole_coupling_size_MHz": 23.7, "highest_NQR_line_MHz": 5.06}}}, "structure": {"cell": {"a": 4.35, "b": 6.194, "c": 13.085}, "sites": [["Sc", "2a", 0, 0, 0], ["Sc", "4i", 0, 0, 0.3393], ["Sc", "4j", 0.5, 0, 0.1685], ["Mn", "2d", 0.5, 0, 0.5], ["Co", "4h", 0, 0.2414, 0.5], ["Co", "8l", 0, 0.2561, 0.162]], "relaxed_in": "r²SCAN", "starting_structure": "a calculated one from the Alexandria database"}, "ground_state": {"method": "r²SCAN", "program": "dft", "energy_above_hull_meV_per_atom": 48, "magnetic_order": "ferromagnetic"}, "notes_on_the_results": {"notes": ["At Sc3, a coarser mesh of k-points changes the gradient by 12%.", "At Mn, Co1 and Co2, a coarser mesh of k-points may change the gradient by up to a quarter, or by 0.04 × 10²¹ V/m² where it is small.", "Where the asymmetry is near 1, Vzz's sign and axis say little."]}, "run_times": {"this_property": ["r²SCAN single point with electric field gradients, 2 runs (12 atoms, spin-polarised): 44 s (480 k-points) and 1.8 min (1,125 k-points) on 16 vCPUs."]}}